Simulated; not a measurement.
{"material": "amorphous SiO₂/largely crystalline HfO₂ with an oxide layer of 50% Ge and 50% V, at 3.6×10¹⁴ cations/cm²", "family": "thinner and thicker dipole layers between amorphous silica and largely crystalline hafnia", "design": {"dopant": "V", "codopant": "Ge", "share": 50, "cations": 4}, "added_cations_1e14_per_cm2": {"Ge": 1.81, "V": 1.81}, "method": "Learned potentials made this structure. NEP89 quenched the two films, and PET-MAD relaxed them, and then, with every mass set to 25 u, melted the middle of the stack at 5000 K, held it at 3200 K for 4.5 ps, cooled it to 1400 K in 9 ps and then to 100 K, and relaxed it. r²SCAN at 500 eV (PAW, Γ point, dipole correction) then relaxed it for up to 12 steps, towards 0.12 eV/Å. Atoms tagged 0 stayed where the potentials put them, and those tagged 2 moved as one body. The undoped stacks' and crystalline oxides' values were calculated beforehand in the DFT code, with the same PAW files. A threshold shift is the vacuum step of a blank, which is the same stack with a layer of HfO₂, less this stack's. The blank's layer has as many cations as this one. What HSE06 adds to the blank is taken from a blank with eight. No cell was tested for whether bonds still join the silica to the hafnia.", "check_against_measurements": "At this dose the method failed its check. With La, Al and Y, mean shifts from the blank were 0.165 V off, where predicting no shift gives 0.166, though the three came out in the measured order. From the stack with no layer, which wasn't the check's zero, they were 0.05 V off. The measured values were interpolated or scaled from other doses, and the other elements and quantities are unchecked at this one. No measured shift was compared for Ge. No measured shift was compared for V.", "limits": "There is no silicon channel, gate metal or fixed charge, and the layer was put at the interface by hand. The potentials have no explicit long-range electrostatics. PET-MAD's energies favour large dipoles more than r²SCAN's do, so it probably exaggerates differences between layers. The slab's free faces can set its gap. The melt's height is fixed by an assumed volume for each oxide, which the added thickness mostly repeats.", "note": "This is one small glass. Its step scatters from glass to glass by 0.6 to 1.2 V, depending on the layer, so only the mean of many is a prediction. A state's shares are as the DFT code divides it among the atoms, and another division would give other shares.", "zero_of_the_shifts": "The blank only adds HfO₂ to HfO₂, which should shift nothing, yet its vacuum step lies 0.21 ± 0.05 V from that of the stack with no layer, for an unknown cause. So the zero of these shifts is unsure by about that much, and those from the blank were mostly more negative than the measured ones. This layer's mean shift is negative from the blank and positive from the stack with no layer, so the calculation doesn't show which way it moves a threshold.", "threshold_shift_of_all_cells_V": {"mean": -0.14, "standard_error": 0.072, "cells": 121, "mean_from_the_stack_with_no_layer": 0.063}, "r2SCAN": {"vacuum_step_hafnia_less_silica_eV": -1.746, "slab_gap_eV": 2.66, "highest_filled_state_shares": {"O": 0.95, "Si": 0.01, "Hf": 0.04, "Ge": 0.0, "V": 0.0}, "lowest_empty_state_shares": {"O": 0.28, "Si": 0.0, "Hf": 0.05, "Ge": 0.01, "V": 0.66}, "threshold_shift_V": 0.366, "largest_force_left_eV_per_angstrom": 0.056, "dopants": {"Ge": {"effective_coordination_number": 4.43, "oxygen_bond_angstrom": 1.785, "share_of_its_oxygens_on_Si": 0.67, "share_of_its_oxygens_on_Hf": 0.56}, "V": {"effective_coordination_number": 3.86, "oxygen_bond_angstrom": 1.72, "share_of_its_oxygens_on_Si": 0.33, "share_of_its_oxygens_on_Hf": 0.56}}, "Si_O_Si_bridges": 40, "oxygens_on_one_Si": 16, "O_O_bonds": 0}, "structure_from_the_learned_potentials": {"cell_angstrom": [10.5, 10.5, 28.0], "elements": "O O Si O O O O O O O Si O O O Si Si O O Si Si O O Si Si O O Si O Si Si O Si Si Si Si Si O Si Si O Si O Si O O O O O Si O O O O O O Si O O O O O O O Si O O Si O O O O O Hf O O Hf O O O O O Hf Hf Hf O Hf O O O O Hf O O O Hf O O Hf Hf O O O O O O O Hf O O O Hf Hf Hf O O O O O O O O Hf O O O Hf Hf Hf O Hf O Hf O O Hf O O O O Hf Hf Hf O O O O O O Ge V O O Ge O V O O", "tags": "0101110100101101000010010111110001110000000001010000111101111101111110002112122122111122222122111122112112122111211221212211211212222112112212211111111111111", "positions_angstrom": [[8.918, 8.432, 8.292], [2.464, 6.893, 10.572], [9.775, 1.052, 7.059], [7.925, 10.125, 10.012], [9.201, 2.027, 15.958], [9.98, 8.619, 10.781], [4.837, 8.443, 7.89], [6.77, 8.942, 12.677], [6.283, 1.078, 8.506], [0.777, 1.049, 6.471], [6.175, 8.666, 15.633], [5.702, 6.305, 5.462], [1.779, 3.802, 15.51], [5.019, 6.592, 9.877], [7.134, 6.383, 6.334], [9.461, 6.469, 14.289], [3.78, 4.45, 5.207], [2.109, 9.531, 5.346], [1.842, 8.138, 6.188], [5.511, 2.351, 7.861], [4.703, 0.175, 13.433], [2.535, 3.349, 7.161], [4.111, 5.93, 5.858], [7.968, 3.826, 10.334], [6.579, 3.515, 7.638], [0.074, 2.921, 13.118], [0.483, 1.512, 9.823], [3.956, 4.946, 11.54], [7.274, 7.451, 12.183], [8.644, 8.688, 9.867], [4.159, 5.885, 7.482], [8.142, 3.76, 7.36], [2.794, 3.078, 8.73], [3.676, 10.322, 15.958], [2.485, 5.289, 10.877], [10.463, 3.788, 11.771], [8.94, 2.442, 6.759], [2.239, 0.499, 6.045], [9.228, 8.556, 6.702], [8.087, 7.658, 5.932], [5.133, 6.892, 8.325], [8.111, 5.044, 6.335], [3.501, 2.99, 5.896], [4.367, 2.756, 8.929], [4.866, 2.257, 6.386], [0.079, 2.937, 10.405], [2.849, 6.98, 5.539], [6.484, 4.477, 10.505], [3.508, 9.333, 8.22], [3.264, 0.193, 7.326], [6.653, 6.576, 7.876], [2.259, 8.384, 7.757], [7.69, 7.585, 10.606], [9.341, 4.9, 14.439], [1.918, 8.914, 12.113], [2.952, 8.368, 11.019], [0.204, 7.961, 6.244], [2.391, 4.424, 9.516], [7.707, 2.214, 10.469], [6.1, 6.35, 12.268], [4.36, 8.459, 11.817], [0.542, 0.565, 11.102], [8.663, 4.085, 8.871], [6.938, 0.884, 9.984], [3.226, 9.438, 9.804], [8.95, 4.405, 11.505], [5.399, 5.538, 11.061], [1.95, 1.777, 9.19], [1.185, 4.89, 11.765], [9.102, 10.183, 6.45], [2.8, 1.732, 5.114], [9.939, 0.973, 8.679], [10.318, 8.06, 22.46], [4.985, 0.33, 19.227], [8.568, 10.394, 19.327], [6.818, 2.812, 22.462], [7.64, 9.101, 15.055], [1.571, 4.105, 22.834], [3.318, 1.337, 21.072], [1.044, 7.942, 18.849], [10.316, 9.312, 20.876], [3.318, 2.811, 22.46], [4.991, 3.268, 16.502], [10.361, 9.604, 18.772], [10.236, 9.484, 16.529], [10.322, 6.449, 17.911], [8.568, 1.666, 22.886], [3.318, 6.588, 21.074], [6.819, 6.587, 21.074], [8.566, 9.355, 22.834], [8.568, 5.475, 21.361], [4.12, 5.064, 16.188], [10.319, 6.589, 21.07], [1.567, 1.664, 22.884], [10.426, 3.409, 15.042], [0.421, 7.05, 13.928], [5.109, 8.197, 18.814], [10.33, 3.503, 18.816], [3.318, 8.061, 22.461], [5.068, 1.665, 22.886], [1.176, 2.174, 18.339], [3.302, 6.729, 17.918], [10.317, 1.338, 21.073], [3.686, 1.434, 16.32], [8.752, 5.284, 19.168], [5.069, 6.915, 22.886], [5.23, 6.473, 17.365], [6.817, 9.31, 20.878], [10.317, 4.062, 20.88], [6.85, 8.258, 17.176], [6.553, 9.665, 18.791], [0.916, 8.627, 15.0], [6.819, 8.06, 22.461], [9.153, 7.015, 15.869], [1.198, 6.732, 16.478], [5.064, 4.106, 22.835], [8.564, 4.107, 22.836], [5.355, 7.336, 15.439], [6.818, 1.338, 21.074], [3.123, 9.865, 17.452], [8.57, 6.914, 22.886], [5.068, 0.224, 21.361], [10.42, 9.716, 13.643], [1.196, 5.206, 19.0], [3.318, 4.061, 20.876], [2.272, 4.997, 17.025], [7.004, 4.21, 18.767], [1.567, 0.225, 21.359], [3.503, 3.328, 17.972], [5.068, 5.475, 21.362], [5.067, 9.355, 22.834], [8.566, 0.226, 21.361], [6.818, 4.06, 20.878], [5.43, 5.428, 19.207], [3.033, 1.43, 18.38], [1.566, 9.356, 22.832], [10.34, 4.493, 17.063], [8.524, 2.733, 18.343], [3.318, 9.31, 20.877], [10.318, 2.811, 22.462], [3.077, 8.465, 18.908], [1.567, 5.475, 21.362], [1.567, 6.915, 22.886], [7.456, 0.236, 17.17], [6.578, 2.308, 15.56], [5.229, 9.936, 15.857], [6.5, 4.865, 16.939], [2.632, 9.606, 14.979], [0.326, 9.588, 11.961], [7.696, 1.871, 16.784], [1.685, 10.437, 19.309], [9.05, 8.07, 18.211], [8.602, 8.608, 16.477], [6.121, 2.536, 17.994], [5.341, 9.854, 12.232], [8.43, 7.05, 13.207], [5.698, 0.533, 10.977]]}, "structure_after_r2SCAN": {"cell_angstrom": [10.5, 10.5, 28.0], "elements": "O O Si O O O O O O O Si O O O Si Si O O Si Si O O Si Si O O Si O Si Si O Si Si Si Si Si O Si Si O Si O Si O O O O O Si O O O O O O Si O O O O O O O Si O O Si O O O O O Hf O O Hf O O O O O Hf Hf Hf O Hf O O O O Hf O O O Hf O O Hf Hf O O O O O O O Hf O O O Hf Hf Hf O O O O O O O O Hf O O O Hf Hf Hf O Hf O Hf O O Hf O O O O Hf Hf Hf O O O O O O Ge V O O Ge O V O O", "tags": "0101110100101101000010010111110001110000000001010000111101111101111110002112122122111122222122111122112112122111211221212211211212222112112212211111111111111", "positions_angstrom": [[8.918, 8.432, 8.292], [2.46, 6.939, 10.553], [9.775, 1.052, 7.059], [7.91, 10.131, 10.005], [9.237, 2.37, 15.98], [9.995, 8.673, 10.765], [4.837, 8.443, 7.89], [6.787, 8.968, 12.605], [6.283, 1.078, 8.506], [0.777, 1.049, 6.471], [6.166, 9.088, 15.612], [5.702, 6.305, 5.462], [1.846, 4.137, 15.5], [5.03, 6.622, 9.884], [7.134, 6.383, 6.334], [9.519, 6.703, 14.272], [3.78, 4.45, 5.207], [2.109, 9.531, 5.346], [1.842, 8.138, 6.188], [5.511, 2.351, 7.861], [4.814, 0.157, 13.49], [2.535, 3.349, 7.161], [4.111, 5.93, 5.858], [7.95, 3.837, 10.328], [6.579, 3.515, 7.638], [0.092, 3.086, 13.149], [0.46, 1.55, 9.828], [3.948, 5.005, 11.549], [7.297, 7.477, 12.143], [8.656, 8.708, 9.858], [4.159, 5.885, 7.482], [8.142, 3.76, 7.36], [2.794, 3.078, 8.73], [3.653, 10.692, 15.955], [2.485, 5.336, 10.854], [10.45, 3.868, 11.752], [8.94, 2.442, 6.759], [2.239, 0.499, 6.045], [9.228, 8.556, 6.702], [8.087, 7.658, 5.932], [5.133, 6.892, 8.325], [8.111, 5.044, 6.335], [3.501, 2.99, 5.896], [4.367, 2.756, 8.929], [4.866, 2.257, 6.386], [0.064, 2.984, 10.407], [2.849, 6.98, 5.539], [6.463, 4.486, 10.49], [3.508, 9.333, 8.22], [3.264, 0.193, 7.326], [6.653, 6.576, 7.876], [2.259, 8.384, 7.757], [7.72, 7.575, 10.572], [9.389, 5.14, 14.482], [1.903, 8.996, 12.096], [2.93, 8.412, 11.02], [0.204, 7.961, 6.244], [2.42, 4.439, 9.512], [7.695, 2.225, 10.472], [6.141, 6.358, 12.266], [4.331, 8.482, 11.834], [0.496, 0.637, 11.13], [8.663, 4.085, 8.871], [6.928, 0.891, 9.987], [3.221, 9.466, 9.798], [8.919, 4.44, 11.499], [5.404, 5.563, 11.063], [1.935, 1.796, 9.204], [1.161, 4.975, 11.716], [9.102, 10.183, 6.45], [2.8, 1.732, 5.114], [9.939, 0.973, 8.679], [10.293, 8.496, 22.405], [4.964, 0.775, 19.167], [8.553, 10.802, 19.268], [6.792, 3.249, 22.407], [7.626, 9.494, 15.007], [1.545, 4.542, 22.779], [3.292, 1.773, 21.018], [1.034, 8.347, 18.847], [10.291, 9.748, 20.821], [3.292, 3.247, 22.405], [4.983, 3.676, 16.42], [10.336, 10.002, 18.714], [10.242, 9.82, 16.47], [10.335, 6.85, 17.918], [8.543, 2.103, 22.832], [3.292, 7.024, 21.02], [6.794, 7.023, 21.019], [8.541, 9.792, 22.779], [8.543, 5.911, 21.306], [4.108, 5.479, 16.147], [10.293, 7.026, 21.016], [1.541, 2.101, 22.83], [10.508, 3.677, 15.04], [0.488, 7.243, 13.918], [5.091, 8.627, 18.756], [10.317, 3.905, 18.793], [3.293, 8.498, 22.406], [5.042, 2.101, 22.831], [1.207, 2.641, 18.331], [3.284, 7.111, 17.904], [10.292, 1.775, 21.019], [3.661, 1.814, 16.279], [8.745, 5.704, 19.107], [5.043, 7.351, 22.831], [5.204, 6.885, 17.308], [6.792, 9.747, 20.823], [10.292, 4.498, 20.825], [6.869, 8.64, 17.128], [6.527, 10.091, 18.714], [0.968, 8.828, 15.027], [6.794, 8.496, 22.406], [9.167, 7.354, 15.801], [1.208, 7.156, 16.465], [5.038, 4.542, 22.78], [8.539, 4.543, 22.781], [5.3, 7.787, 15.395], [6.793, 1.774, 21.019], [3.075, 10.26, 17.445], [8.545, 7.351, 22.832], [5.042, 0.661, 21.306], [10.392, 9.832, 13.64], [1.187, 5.624, 19.01], [3.292, 4.498, 20.821], [2.281, 5.338, 17.031], [6.98, 4.634, 18.707], [1.541, 0.662, 21.304], [3.524, 3.723, 17.918], [5.042, 5.912, 21.307], [5.042, 9.792, 22.78], [8.541, 0.662, 21.306], [6.792, 4.496, 20.823], [5.415, 5.859, 19.157], [3.046, 1.819, 18.351], [1.54, 9.792, 22.777], [10.427, 4.887, 17.05], [8.508, 3.161, 18.296], [3.293, 9.746, 20.822], [10.293, 3.247, 22.407], [3.062, 8.838, 18.884], [1.542, 5.912, 21.307], [1.541, 7.351, 22.831], [7.423, 0.672, 17.129], [6.6, 2.759, 15.502], [5.224, 10.335, 15.991], [6.493, 5.31, 16.893], [2.63, 9.934, 14.985], [0.299, 9.648, 11.97], [7.694, 2.292, 16.748], [1.632, 10.883, 19.255], [9.049, 8.448, 18.162], [8.617, 8.947, 16.396], [6.114, 2.962, 17.924], [5.346, 9.857, 12.223], [8.483, 7.185, 13.159], [5.68, 0.543, 10.974]]}, "run_times": ["melt and quench of 2 cells with the learned potential PET-MAD, 64 runs (157 atoms): 1,964 to 4,456 s each on 4 vCPUs (AMD EPYC, Intel Xeon).", "r²SCAN relaxation, 128 runs (157 atoms): 90 to 927 s each on 16 vCPUs (AMD EPYC, Intel Xeon).", "HSE06 single point, 4 runs (157 atoms): 409 to 701 s each on 16 vCPUs (AMD EPYC)."]}